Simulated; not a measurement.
{"formula": "La2MgPd3Sb4", "space_group": "P-4m2", "property": "electric field gradients and quadrupole couplings", "method": {"name": "r²SCAN", "program": "our DFT code", "known_error": "In our tests on 74 crystals, 83 quadrupole couplings of various elements lay typically 10% from the measured ones, and within 25% four times in five, though small ones can be far off."}, "notes": ["The gradients are for atoms at rest. Vzz is the tensor's principal value of largest size. A coupling is the size of eQVzz/h, for the isotope's tabulated quadrupole moment Q (Stone, IAEA, INDC(NDS)-0833, 2021). A site's number counts its element's sites in the structure's order.", "Spin–orbit coupling is left out, which can move the gradients at and beside Sb. In our tests it moved some heavy elements' by next to nothing, and Bi's in Bi₂Se₃ by over half."], "caution": "Some of these results are doubtful; see the notes after them.", "values": {"sites": {"La": {"Vzz_1e21_V_per_m2": 4.81, "asymmetry": 0.08, "isotope": "139La", "quadrupole_coupling_size_MHz": 23.9, "highest_NQR_line_MHz": 5.13}, "Mg": {"Vzz_1e21_V_per_m2": -0.45, "asymmetry": 0.0, "isotope": "25Mg", "quadrupole_coupling_size_MHz": 2.14, "highest_NQR_line_MHz": 0.643}, "Pd1": {"Vzz_1e21_V_per_m2": -1.53, "asymmetry": 0.0, "isotope": "105Pd", "quadrupole_coupling_size_MHz": 24.4, "highest_NQR_line_MHz": 7.33}, "Pd2": {"Vzz_1e21_V_per_m2": -3.4, "asymmetry": 0.03, "isotope": "105Pd", "quadrupole_coupling_size_MHz": 54.3, "highest_NQR_line_MHz": 16.3}, "Sb1": {"Vzz_1e21_V_per_m2": -22.5, "asymmetry": 0.0, "Vzz_axis": "along c", "isotope": "121Sb", "quadrupole_coupling_size_MHz": 296, "highest_NQR_line_MHz": 88.8}, "Sb2": {"Vzz_1e21_V_per_m2": -23.5, "asymmetry": 0.0, "Vzz_axis": "along c", "isotope": "121Sb", "quadrupole_coupling_size_MHz": 309, "highest_NQR_line_MHz": 92.6}, "Sb3": {"Vzz_1e21_V_per_m2": -5.39, "asymmetry": 0.59, "Vzz_axis": "at right angles to c", "isotope": "121Sb", "quadrupole_coupling_size_MHz": 70.8, "highest_NQR_line_MHz": 20.0}}}, "structure": {"cell": {"a": 4.537, "c": 11.514}, "sites": [["La", "2g", 0, 0.5, 0.2549], ["Mg", "1a", 0, 0, 0], ["Pd", "1b", 0.5, 0.5, 0], ["Pd", "2g", 0, 0.5, 0.6295], ["Sb", "1c", 0.5, 0.5, 0.5], ["Sb", "1d", 0, 0, 0.5], ["Sb", "2g", 0, 0.5, 0.8569]], "relaxed_in": "r²SCAN", "starting_structure": "a calculated one from the Alexandria database"}, "ground_state": {"method": "r²SCAN", "program": "our DFT code", "energy_above_hull_meV_per_atom": 75, "magnetic_order": "none"}, "notes_on_the_results": {"notes": ["By Löwdin's projections, Sb1's p orbital along the axis of Vzz holds 1.32 electrons, and the two across it 1.05 each on average; Sb2's p orbital along the axis of Vzz holds 1.32 electrons, and the two across it 1.05 each on average; Sb3's p orbital along the axis of Vzz holds 1.42 electrons, and the two across it 1.34 each on average. These counts move charge from anions to cations, so they compare only between sites with like neighbours, and to about 0.03 electron. In our tests such counts followed large changes of a gradient, but not always those of about 10%.", "The gradient at Pd1 and Pd2 is what is left of large parts that cancel. In our repeats of gradients over 0.3 × 10²¹ V/m² that passed our other checks, our DFT code's and VASP's sizes differed by over a quarter at 3 of 36 sites of Pd and 12 of 55 of Pt.", "At La, Mg, Pd1 and Pd2, a coarser mesh of k-points may change the gradient by up to a quarter, or by 0.04 × 10²¹ V/m² where it is small."]}, "run_times": {"this_property": ["Our DFT code, r²SCAN single point with electric field gradients, 2 runs (10 atoms): 17 s (784 k-points) and 28 s (1,620 k-points) on 16 vCPUs (AMD EPYC).", "Our DFT code, r²SCAN single point (10 atoms, 384 k-points): 43 s on 4 vCPUs (AMD EPYC).", "Together these used 15 vCPU-minutes."]}}